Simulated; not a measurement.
{"formula": "Bi2Se3", "space_group": "R-3m", "property": "sound speeds, the Debye temperature, and rough estimates of the thermal conductivity", "method": {"name": "Christoffel's equation for sound, starting from the crystal as relaxed in BEEF-vdW", "program": "VASP 6.6.1", "run_in": "BEEF-vdW", "by_quantity": ["Debye temperature, longitudinal speed of sound, transverse speed of sound: BEEF-vdW, from the elastic constants"], "in_general": "The elastic constants, from strained cells in the ground state's own method, give the speeds and the Debye temperature. Cahill's model gives the conductivity of a glass, and Slack's formula a rough one for the crystal, with no scattering calculated and the anharmonicity guessed from Poisson's ratio. In our test on 51 measured crystals, with r²SCAN's elastic constants, Slack's was typically off by a factor of 2.6, either way. The ground state's own program gives the stresses. Our own scripts fit the elastic constants to them, and apply the published formulas."}, "values": {"longitudinal_sound_speed_of_a_polycrystal_in_km/s": 2.16, "shear_sound_speed_of_a_polycrystal_in_km/s": 1.24, "Debye_mean_of_the_sound_speeds_in_km/s": 1.19, "highest_sound_speed_in_any_direction_in_km/s": 3.09, "lowest_sound_speed_in_any_direction_in_km/s": 0.77, "acoustic_impedance_of_a_polycrystal_in_MRayl": 14.5, "Debye_temperature_from_the_elastic_constants_in_K": 111, "least_lattice_thermal_conductivity_at_300_K_by_Cahill's_model_in_W/(m_K)": 0.25, "lattice_thermal_conductivity_at_300_K_by_Slack's_formula_in_W/(m_K)": 0.9}, "structure": {"cell": {"a": 4.226, "c": 31.327}, "sites": [["Bi", "6c", 0, 0, 0.3963], ["Se", "3a", 0, 0, 0], ["Se", "6c", 0, 0, 0.2203]], "relaxed_in": "BEEF-vdW", "starting_structure": "a measured one from the Crystallography Open Database"}, "notes_on_the_results": {"notes": ["Sound, from the elastic constants by VASP's BEEF-vdW: in a polycrystal 2.16 km/s lengthwise and 1.24 in shear, from a bulk modulus of 17.6 GPa, a shear modulus of 10.3 GPa and a density of 6.73 g/cm³. Its acoustic impedance is 14.5 MRayl.", "The three waves' speeds in km/s are 3.09, 1.87 and 0.77 along a; 1.42, 0.80 and 0.80 along c. Over all directions they range from 0.77 to 3.09.", "Debye temperature: 111 K, from a mean speed of 1.19 km/s, which is over the single crystal's directions and weights the slowest waves most.", "Cahill's model gives 0.25 W/(m K) at 300 K for the conductivity that its lattice would have as a glass, which is roughly the least that it could have.", "Slack's formula gives 0.9 W/(m K) at 300 K, for 5 atoms in the primitive cell and a Grüneisen parameter of 1.52, which is only guessed from Poisson's ratio, 0.25. No scattering of phonons was calculated."]}, "run_times": {"this_calculation": ["The learned potential PET-OMat, finite-difference Hessian to precondition DFT's relaxation, 5 runs (5 atoms): 8 to 11 s each on 4 vCPUs (Intel Xeon), summing to 45 s.", "VASP, BEEF-vdW relaxation in a fixed cell for the elastic constants, 5 runs (5 atoms, 392 k-points): from 67 s (2 steps) to 6.7 min (3 steps) on 16 vCPUs, summing to 26 min.", "VASP, BEEF-vdW single point for the elastic constants (5 atoms, 392 k-points): 44 s on 16 vCPUs (Intel Xeon).", "Together these used 7.1 vCPU-hours."]}}